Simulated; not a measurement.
{"formula": "Nb3Ga", "space_group": "Pm-3n", "property": "core-level shift in X-ray photoemission", "of": {"line": "Ga 2p", "reference": "gallium, in space group 64"}, "method": {"name": "r²SCAN without spin–orbit coupling, with a core electron lifted to the Fermi level on one atom in a supercell of 32 atoms, and the valence electrons relaxed (ΔSCF). Our own script subtracts the reference crystal's result", "program": "VASP 6.6.1", "known_error": "In our tests on 43 lines of metals it missed the measured shifts by 0.3 eV on average, and Pd's and Pt's in intermetallics were about 0.6 too high."}, "notes": ["A positive shift is a higher binding energy than the reference's. The initial-state part is from the level's depth in the ground state, and the screening part is positive where the hole is screened less well than in the reference. Satellites, vibrations and surfaces are left out.", "The level's depth is from the crystal's own cell, and the screening part from two runs of the supercell with the same settings, with the hole and without. There the hole's atom is a species of its own, and the others may have softer PAW files.", "The reference was calculated at its measured structure."], "values": {"binding_energy_from_the_fermi_level_eV": 1115.62, "binding_energy_shift_eV": -0.78, "initial_state_part_eV": -0.79, "screening_part_eV": 0.01, "counted_from": "the Fermi level", "reference_counted_from": "the Fermi level"}, "structure": {"cell": {"a": 5.164}, "sites": [["Nb", "6c", 0.25, 0, 0.5], ["Ga", "2a", 0, 0, 0]], "relaxed_in": "r²SCAN", "starting_structure": "a measured one from the Crystallography Open Database"}, "ground_state": {"method": "r²SCAN", "program": "our DFT code", "energy_above_hull_meV_per_atom": 45, "magnetic_order": "none"}, "run_times": {"this_property": ["VASP, r²SCAN ground state with its core levels, 2 runs: 43 s (8 atoms, 686 k-points) and 2.0 min (4 atoms, 2,700 k-points) on 16 vCPUs (AMD EPYC).", "VASP, r²SCAN ΔSCF core-level binding energy from a ground state and a core-hole run, 2 runs (32 atoms): 2.7 min (36 k-points) and 2.8 min (4×4×4 k-mesh) on 16 vCPUs.", "Together these used 2.2 vCPU-hours.", "Its runs, timed or not, include those on its reference."]}}